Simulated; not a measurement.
{"formula": "Ni21Sn2B6", "space_group": "Fm-3m", "property": "plasma frequency and Fermi velocity", "method": {"name": "r²SCAN", "program": "The DFT code and BoltzTraP2 26.3.1", "known_error": "In our tests on 28 metals, its plasma frequencies missed the measured ones by 13% in the median and were mostly too high, most of all in the magnets Fe and FeSn, at 1.7 and 2.6 times the measured."}, "notes": ["BoltzTraP2 interpolated the bands from 455 irreducible k-points. The sums over the Fermi surface are at 300 K, without spin–orbit coupling. The plasma frequency is Drude's, unscreened. All electrons are taken to have one mean free path λ, which isn't calculated. Correlations that make electrons heavier are left out.", "These are the figures of the magnetic order that is given, and can change much with that order.", "The remaining notes are on the crystal's structure and ground state.", "r²SCAN can give a metal moments that are too large, or that the real one lacks, and can choose the wrong order."], "structure": {"cell": {"a": 10.486}, "sites": [["Ni", "4a", 0, 0, 0], ["Ni", "32f", 0.3853, 0.3853, 0.3853], ["Ni", "48h", 0, 0.1681, 0.1681], ["Sn", "8c", 0.25, 0.25, 0.25], ["B", "24e", 0.2724, 0, 0]], "relaxed_in": "r²SCAN", "starting_structure": "a calculated one from the Materials Project"}, "values": {"plasma_frequency_eV": 2.92, "rms_fermi_velocity_1e5_m_per_s": 2.48, "resistivity_times_mean_free_path_1e-16_ohm_m2": 15.9, "spin_polarisation_of_current_percent": 7}, "ground_state": {"method": "r²SCAN", "program": "dft", "energy_above_hull_meV_per_atom": 0, "magnetic_order": "ferromagnetic"}, "notes_on_the_results": {"notes": ["The mean plasma frequency is 2.14 eV for the majority spin and 1.99 eV for the minority spin, which add in squares. In these sums the two spins have 0.24 and 0.29 states per eV and atom, with root-mean-square velocities of 2.68 and 2.30 × 10⁵ m/s. With one relaxation time, the current's spin polarisation is 7%, in favour of the majority spin."]}, "run_times": {"this_property": ["r²SCAN single point with band energies, 15 runs (29 atoms, 8×8×8 k-mesh, spin-polarised): from 35 s (bands at 20 k-points) to 1.9 min (bands at 160 k-points) on 16 vCPUs (AMD EPYC), summing to 20 min.", "BoltzTraP2, band interpolation and Boltzmann transport, 5 runs (29 atoms, 30 bands): from 11 s (20 irreducible k-points) to 14 s (455 irreducible k-points) on 4 vCPUs (AMD EPYC), summing to 62 s.", "Together these used 5.3 vCPU-hours."]}}